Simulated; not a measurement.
{"formula": "AgCuInGaTe4", "space_group": "I-4", "property": "quasiparticle band gap", "method": {"name": "G₀W₀ from r²SCAN with the DFT code's correction for the incomplete basis, without phonons or spin–orbit coupling, but for the values that name the coupling", "program": "The DFT code, with the basis correction from", "known_error": "In our tests on 40 compounds of Cu, G₀W₀ from r²SCAN with the basis correction and the self-energy's diagonal alone missed 26 measured band gaps by 0.3 eV on average (by 14% in the median) and by 0.8 at worst, and was too wide in 6 and too narrow in 20. It lay from 0.19 eV below to 0.78 eV above the 14 measured optical gaps, which excitons can lower, and differed from them by 7% in the median. Spin–orbit coupling was included in those tests."}, "notes": ["For the gap with spin–orbit coupling, each band edge is moved as the coupling moves it in r²SCAN."], "structure": {"cell": {"a": 6.256, "c": 12.25}, "sites": [["Ag", "2a", 0, 0, 0], ["Cu", "2c", 0, 0.5, 0.25], ["In", "2d", 0, 0.5, 0.75], ["Ga", "2b", 0, 0, 0.5], ["Te", "8g", 0.2241, 0.2581, 0.3744]], "relaxed_in": "r²SCAN+rVV10", "starting_structure": "a calculated one from the Materials Project"}, "values": {"band_gap_eV": 1.14, "gap_type": "direct", "valence_top_at": "Γ", "conduction_bottom_at": "Γ", "least_direct_gap_eV": 1.14, "numerical_error_eV": 0.25, "quasiparticle_weight_at_valence_top": 0.73, "quasiparticle_weight_at_conduction_bottom": 0.76, "gap_between_the_same_states_in_r²SCAN_eV": 0.6, "gap_between_the_same_states_with_bare_exchange_eV": 6.9, "band_gap_with_spin_orbit_eV": 0.97, "least_direct_gap_with_spin_orbit_eV": 0.97}, "ground_state": {"method": "r²SCAN+rVV10", "program": "dft", "energy_above_hull_meV_per_atom": 5, "band_gap_eV": 0.58, "band_gap_with_spin_orbit_eV": 0.4, "magnetic_order": "none"}, "notes_on_the_results": {"notes": ["G₀W₀ starts from r²SCAN without rVV10, whose gap on this structure is 0.60 eV.", "On 64 k-points, with the screening and the empty bands cut off at 100 eV, G₀W₀'s gap is an unconverged 0.89 eV between the final edge states. Extrapolating the mesh, from 32 and 64 points, changes that by +0.05 eV. The DFT code's own correction for the incomplete basis, taken from two further runs on that finer mesh, one without it and one with it and with the program's own choice of bands and screening cutoff, changes it by +0.19 eV. The numerical error is about ±0.25 eV, mostly from the basis. The basis's share of that error isn't measured for this crystal, but is taken as 40% of the correction, and at least 0.25 eV.", "The compact d levels of Ag and Cu converge very slowly with the basis in GW, so where they form a band edge, the gap rests on the DFT code's correction for that basis, and may be off by a few tenths of an eV.", "As is usual, this G₀W₀ takes only the self-energy's diagonal, and linearises the quasiparticle equation. The weights Z are from the runs without the basis correction.", "The DFT code gives the quasiparticle levels and their correction for the basis, and our own scripts extrapolate them in k-points and interpolate them onto a denser mesh of k-points."]}, "run_times": {"this_property": ["G₀W₀@r²SCAN quasiparticle energies with their ground state, 2 runs (8 atoms, 608 bands, 100 eV screening cutoff): 24 s (32 k-points) and 48 s (4×4×4 k-mesh) on 16 vCPUs (AMD EPYC).", "r²SCAN+rVV10 single point with band energies (8 atoms, 5×5×5 k-mesh, bands at 9 k-points): 18 s on 4 vCPUs (AMD EPYC).", "G₀W₀@r²SCAN quasiparticle energies without the basis correction, with their ground state (8 atoms, 4×4×4 k-mesh, 608 bands, 100 eV screening cutoff): 4.1 min on 4 vCPUs (Intel Xeon).", "G₀W₀@r²SCAN quasiparticle energies with the basis correction, with their ground state (8 atoms, 4×4×4 k-mesh, 375 bands, 100 eV screening cutoff): 3.5 min on 4 vCPUs (Intel Xeon).", "r²SCAN single point, 2 runs (8 atoms): 13 s (36 k-points) and 27 s (144 k-points) on 4 vCPUs (Intel Xeon Platinum 8488C).", "r²SCAN single point with band energies, 2 runs (8 atoms, 5×5×5 k-mesh): 14 s (bands at 3 k-points) and 40 s (bands at 80 k-points) on 4 vCPUs (Intel Xeon).", "r²SCAN+SOC single point with band energies (8 atoms, 75 k-points, with a search for the band edges over many further k-points): 29 s on 16 vCPUs (AMD EPYC).", "Together these used 65 vCPU-minutes."]}}